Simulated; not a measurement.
{"step": "BCl* + H* → HCl* + B*", "face": "Mo(110)", "about": "Part of a network of reactions for the thermal atomic layer deposition of Mo on itself. The slab was cut from the crystal at rev-vdW-DF2's lattice (a = 3.149 Å), and is 6.7 Å thick, with its lowest 50% of atoms held. In rev-vdW-DF2's tests of this slab with Cl, CO and an adatom, a finer k-mesh than the energies' moved an energy of adsorption by up to 0.03 eV (1.5%), a wider cell (where the site was the same) by 0.02 eV (0.8%), and more held layers by 0.02 eV (0.9%), where the percentages are of those energies' mean size. ", "method": "Plane-wave PAW DFT in our DFT code. rev-vdW-DF2 made the structures and vibrations, from starts that learned potentials proposed, and r²SCAN+rVV10, optB88-vdW and RPBE are single points on those structures. optB88-vdW is close kin to rev-vdW-DF2, so their agreement shows little, and RPBE has no dispersion, so it binds large fragments too weakly. A star marks what is adsorbed. Each fragment is alone in its cell on a clean face, where a film that grows is crowded and rough. Energies are electronic, with no zero-point energy unless they say so. The slab is Mo64, with its lowest 32 atoms held, in a cell of 1.12 nm² by 25 Å, with a dipole correction. Its k-mesh is 2×2 shifted for structures and 3×3 for energies, which are extrapolated from a Gaussian smearing of 0.2 eV. Each energy had a search for lower electronic states. rev-vdW-DF2's also tested for a magnet, and the other methods have spin only where it found one. Wavenumbers are with the slab held still, so by the reduced mass the stretch of a bond to one of its atoms is too low, by up to about half where that atom is much the lighter. Reactants and products are each at their lowest found, and apart, from runs that aren't among those timed here. Atoms count as bonded within 1.22 times the sum of their covalent radii plus 0.1 Å, and hollows of different stacking aren't told apart.", "search": "The learned potential PET-MAD began 36 scans and 80 guesses with the bonds half made, and refined the lowest. Another learned potential climbed from 32 copies of the lowest tops. DFT tried 1 of the lowest paths, and a lower one may exist. Moves between sites and conformers are taken to be faster than the step. One calculator jumped between all these structures, which is the likely cause of any warning on its trajectory's energy.", "known_errors": ["Against 15 barriers of small molecules on Ru, Rh, Ir and NiAl, derived from measurements (three are those of functionals that match molecular beams, one of them RPBE), the mean absolute error was 0.41 eV (46% of the mean size) in rev-vdW-DF2, 0.50 (55%) in r²SCAN+rVV10, 0.35 (39%) in optB88-vdW and 0.16 (18%) in RPBE. On average rev-vdW-DF2 put the 7 from the gas 0.56 eV (77%) too low, the 5 splittings on the surface 0.29 eV (31%) too low and the 3 recombinations 0.28 eV (22%) too high. In rev-vdW-DF2, 29 differences between them of over 0.2 eV (0.87 on average) were 58% off, and 86% had the right sign. So rev-vdW-DF2 missed our pass mark (0.2 eV and 25%, with differences under 50% off and 85% right in sign). RPBE met it. Trends between faces are barely tested. No measured case had a halogen, a precursor or a large ligand, or was on Mo or a silicide.", "A random 162 steps were searched again on PET-MAD alone, about three times as hard and from another seed. In rev-vdW-DF2 its top was over 0.1 eV lower (about 14% of a typical barrier) in 24, and that much higher in 11. Only 10 of the lower ones were converged saddles that lead to the products, and those were at most 0.5 eV lower.", "As a test of the program alone, VASP made r²SCAN+rVV10 single points on the same structures for 1099 steps of smaller fragments without spin. Its barriers differed from our DFT code's by a mean 0.004 eV (0.6% of their mean size), and by at most 0.03."], "outcome": "On the lowest proposed path DFT couldn't converge this step's saddle, so the barrier is only an estimate, which may be too high or too low. The top is no stationary point: DFT relaxed it with its reacting coordinates held where PET-MAD's path was highest, and with springs on any other bond within the adsorbate that was about to part. Its distances from the slab were held too, as a first relaxation slid away from that point or was otherwise unsound. ", "reaction_energy_eV": {"rev-vdW-DF2": 1.78, "r²SCAN+rVV10": 1.81, "optB88-vdW": 1.78, "RPBE": 1.83, "range": "0.05 eV, 3% of their mean size (0.03 eV without RPBE)", "signs": "agree"}, "in_rev-vdW-DF2": {"apart": {"BCl*": "B to 4 Mo", "H*": "H to 3 Mo", "B*": "B to 4 Mo", "HCl*": "Cl to 1 Mo"}, "at_the_top": {"bonds_to_the_slab_Å": {"B1–Mo(s)": [2.08, 2.08, 2.41, 2.42]}, "own_bonds_Å": {"Cl2–H3": 1.28}, "bader_charge_e": -0.75, "bader_charges_e": {"B1": -0.72, "Cl2": -0.29, "H3": 0.26}, "work_function_eV": {"clean": 4.84, "with_it": 5.38}, "d_band_centre_of_the_bonded_atoms_when_clean_eV": -0.21, "largest_move_of_a_slab_atom_Å": 0.13, "wavenumbers_cm-1": "234i 210i 14i 7 20 280 517 581 2858", "structure_Å": "B1 0.00 0.00 1.20; Cl2 1.39 -1.20 4.93; H3 0.99 -0.89 3.75; Mo(s) 1.75 -1.24 0.08; Mo(s) 0.98 1.39 0.00; Mo(s) -0.98 -1.39 0.00; Mo(s) -1.75 1.24 0.09"}}, "notes": ["In RPBE the top lies below the reactants or the products, so the barrier is only the rise to the higher of those."], "run_times": ["a search for a fragment's poses with the learned potential PET-MAD (66 atoms): 106 s on 16 vCPUs (AMD EPYC).", "a search for a step's saddles with the learned potential PET-MAD (67 atoms): 1,804 s on 16 vCPUs (AMD EPYC).", "rev-vdW-DF2 search for a saddle and its ends in our DFT code, with the learned potential PET-MAD choosing the steps (67 atoms): 1,740 s on 16 vCPUs (AMD EPYC).", "rev-vdW-DF2 relaxation of a slab in our DFT code (64 atoms): 29 s on 16 vCPUs (AMD EPYC).", "rev-vdW-DF2 single point on a slab in our DFT code, with a search for lower electronic states, 3 runs (64 to 67 atoms): 20 to 394 s each on 16 vCPUs (AMD EPYC).", "r²SCAN+rVV10 single point on a slab in our DFT code, with a search for lower electronic states, 2 runs (64 to 67 atoms): 166 to 235 s each on 16 vCPUs (AMD EPYC).", "optB88-vdW single point on a slab in our DFT code, with a search for lower electronic states, 2 runs (64 to 67 atoms): 41 to 64 s each on 16 vCPUs (AMD EPYC).", "RPBE single point on a slab in our DFT code, with a search for lower electronic states, 2 runs (64 to 67 atoms): 45 to 60 s each on 16 vCPUs (AMD EPYC).", "searches for saddles and their ends with a learned potential, and not DFT (67 atoms): 35 s on one shared H100.", "rev-vdW-DF2 relaxation of a held top in our DFT code, with the learned potential PET-MAD choosing the steps (67 atoms): 147 s on 16 vCPUs (Intel Xeon).", "rev-vdW-DF2 force constants of an adsorbate by finite differences in our DFT code (67 atoms): 497 s on 16 vCPUs (AMD EPYC)."]}